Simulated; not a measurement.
{"formula": "Y3N2S", "space_group": "P-3m1", "property": "Bader charges", "method": {"name": "r²SCAN, with Bader's analysis of the density", "program": "our DFT code", "known_error": "In our tests on over 100 crystals, our DFT code's and VASP's mean charges of an element differed by 0.01 e in the median, and by about 0.3 e at most, in perchlorates, where our DFT code's match a calculation with all the electrons."}, "notes": ["A Bader charge is not an oxidation state: in a salt it's usually smaller, and in an alloy it also counts how the atoms share the space.", "Our own script averages the atoms' charges, and gives any maximum of the density on a bond between two like atoms of a non-metal or metalloid to those atoms.", "Electrons between the atoms, as in an electride, count as an atom's unless the density has a maximum there."], "values": {"mean_charges_e": {"Y": 1.85, "N": -2.03, "S": -1.49}, "mean_basin_volumes_Å3": {"Y": 13.8, "N": 16.9, "S": 24.8}}, "structure": {"cell": {"a": 3.566, "c": 9.085}, "sites": [["Y", "1a", 0, 0, 0], ["Y", "2d", "1/3", "2/3", 0.2949], ["N", "2d", "1/3", "2/3", 0.8402], ["S", "1b", 0, 0, 0.5]], "relaxed_in": "r²SCAN", "starting_structure": "a calculated one from the Open Quantum Materials Database"}, "ground_state": {"method": "r²SCAN", "program": "our DFT code", "energy_above_hull_meV_per_atom": 0, "magnetic_order": "none"}, "run_times": {"this_property": ["Our DFT code, r²SCAN single point with Bader charges (6 atoms, 1,125 k-points): 12 s on 4 vCPUs (AMD EPYC)."]}}